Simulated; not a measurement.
{"formula": "BaTiO3", "space_group": "P6_3/mmc", "property": "point defect", "of": {"defect": "Ta on Ti's site", "site": ["Ti", "2a", 0, 0, 0]}, "method": {"name": "HSE06 supercell at one k-point, with the atoms held where r²SCAN left them after a search in PBEsol, and corrected for its size", "program": "VASP 6.6.1, with our DFT code for the band gap and the permittivities, and pydefect 0.10.1 for the correction"}, "notes": ["Only the nearest neighbours are listed, so longer bonds may be left out.", "A shallow level's depth isn't the hybrid's own, since the model takes its mass and permittivity from the study in r²SCAN. In such a compound of Ti, HSE06's gap may be too wide as well as too narrow, and the levels' depths err with it.", "The remaining notes are on the crystal's structure and ground state.", "The crystal lies 8 meV per atom above another structure of this formula, a measured one (COD 9016624) in space group R3m.", "A real form can lie above another if it is made at high pressure or temperature. DFT can also misrank two forms, as r²SCAN puts rutile above anatase, and hcp Co above bcc.", "The gap in r²SCAN is typically 20 to 30% too narrow, by our tests."], "caution": "Some of these results are doubtful; see the notes after them.", "values": {"host_band_gap_eV": 3.32, "stable_charges": [1, 0], "transition_levels": [{"charges": "+1/0", "above_valence_band_eV": 3.32, "below_conduction_band_eV": 0.0, "kind": "shallow donor"}]}, "structure": {"cell": {"a": 5.727, "c": 13.954}, "sites": [["Ba", "2b", 0, 0, 0.25], ["Ba", "4f", "1/3", "2/3", 0.097], ["Ti", "2a", 0, 0, 0], ["Ti", "4f", "1/3", "2/3", 0.6537], ["O", "6h", 0.5179, 0.0358, 0.25], ["O", "12k", 0.1652, 0.3304, 0.5806]], "relaxed_in": "r²SCAN", "starting_structure": "a measured one from the Crystallography Open Database"}, "ground_state": {"method": "r²SCAN", "program": "our DFT code", "energy_above_hull_meV_per_atom": 8, "magnetic_order": "none"}, "notes_on_the_results": {"notes": ["The perfect crystal gains by a distortion that a defect or a carrier set off in another calculation, so it is probably unstable at 0 K, and these numbers are for the undistorted form.", "Charges from +1 to −1 were calculated, in a supercell of 90 atoms whose images lie 9.9 Å apart. There, at one mean-value k-point, away from Γ, VASP relaxed ten defect structures with PBEsol, and then, with r²SCAN, the best at each charge that the defect held. A relaxation stops, often at its first step in the second functional, once it is predicted to gain under 4 meV more in the first or 8 meV in the second, and that gain is counted. One that runs out of steps may have up to 50 meV left. The size correction (after Kumagai and Oba) uses a static permittivity taken as 121 to over 200 by axis. In our DFT code's perturbation theory with r²SCAN a polar vibration is imaginary, at 123i cm⁻¹, so the crystal has no static permittivity of its own, and that vibration is taken as real and very soft. Of two sites it is on the one that is lowest at a charge of +1, by 0.16 eV in PBEsol. Its other charges were started only there, and on another site its levels may differ.", "VASP then ran HSE06 on two of the defect's structures and on the perfect cell, with the atoms held. Those are the states that were stable in r²SCAN or might become so, with any other spin that lay lowest in PBEsol but that neither of the two could hold, and the hybrid hasn't tested any other charge. The valence-band top is the perfect cell's highest level, moved by r²SCAN's step from its k-point to the true top, and the gap of 3.3 eV is HSE06's by our DFT code.", "As the Fermi level rises through the gap, the defect's charge goes from +1 to 0. (+1/0) is shallow: no deeper state of its electron was found, and a hydrogen-like model with a calculated band mass of 0.73 free-electron masses binds it by under 0.01 eV. No negative state was found to be stable in the gap.", "Counting from the valence-band top, the study from r²SCAN's energies, in the same gap, has (+1/0) shallow, under 0.01 eV from the conduction-band bottom by a hydrogen-like model.", "At a charge of +1, it has 6 O at 1.99 Å, where Ti had 6 O at 1.99 Å.", "In HSE06 some of the charge is in a band at a charge of 0, so that state is left out.", "Where Ta has a partly filled d or f shell, its levels are less sure, since its structures and spins come from semilocal functionals, and a hybrid too can misplace such a shell. At a charge of −1 the extra electrons spread widely from each of the search's usual starting structures that settled in PBEsol, whose conduction band lies too low. So three distorted starting structures were relaxed again at a k-point where that band lies 0.19 eV higher. None gave a settled structure with those electrons localised in the gap. A DX centre isn't ruled out.", "These further numbers aren't settled. A state at a charge of 0 isn't counted, since some of the charge is in a band. If it is counted, then by HSE06's own states, at +1 and 0, (+1/0) lies 0.05 eV inside the conduction band. The energy of so spread an electron depends on the cell. At its one k-point, the perfect crystal's lowest empty level lies 0.15 eV above the conduction-band bottom, and the electron gains up to 0.11 eV by exchange with itself."], "on_the_method": {"known_error": "Twenty donors' levels were 0.13 eV from measured ones on average, but the eight deeper than 0.1 eV were 0.3 off and the worst 1.2."}}, "run_times": {"this_property": ["Our DFT code, r²SCAN single point (30 atoms, 32 k-points): 21 s on 4 vCPUs (Intel Xeon Platinum 8488C).", "Our DFT code, HSE06 single point (30 atoms, 32 k-points): 66 s on 16 vCPUs (AMD EPYC).", "Our DFT code, r²SCAN single point with band energies (30 atoms, 75 k-points, bands at 4 k-points): 23 s on 4 vCPUs (Intel Xeon 6975P-C).", "Our DFT code, r²SCAN DFPT Γ-point phonons, permittivity and Born charges with their ground state (30 atoms, 50 k-points, further k-points of its own for the field's response): 1.8 min on 16 vCPUs (AMD EPYC).", "pydefect, finite-size charge corrections, 14 runs: 2 to 5 s each on 4 vCPUs, summing to 40 s.", "Its runs, timed or not, include those on the perfect crystal, and the semilocal search for the defect's structures."]}}